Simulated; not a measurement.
{"formula": "Fe2MoAl", "space_group": "Fm-3m", "property": "phonon-limited electrical resistivity", "method": {"name": "An attempt at harmonic phonons and their coupling to each spin's electrons by linear response in PBEsol, without spin–orbit coupling, and then at the Boltzmann equation with the spins held as they came out, whose result our own script scales to the converged plasma energies", "program": "dft", "known_error": "It leaves out magnons and disorder of the spins, and in our tests it gave 0.24 to 0.79 times the measured resistivities of seven magnets that are ordered at 300 K, and Fe's current a polarisation of 21%, against 77% measured in a film (arXiv:2412.20531). Those runs had passed the checks that this one failed."}, "notes": ["Magnons and disorder of the spins are left out. They add to the resistivity and mix the two spins' currents, the more so the nearer the ordering temperature is, which isn't calculated here.", "These numbers are for spins that are held in order, which can itself make directions differ. If the real crystal orders only below 300 K, or not at all, then at 300 K its current isn't polarised, and any disordered moments may scatter more than the phonons do.", "It's in PBEsol since we don't run r²SCAN's linear response on magnets.", "The remaining notes are on the crystal's structure and ground state.", "r²SCAN puts the magnetic metals Cr, Fe and Co too low in energy beside many of their compounds, so one that has been made can seem unstable, most of all where that element is among its competing phases.", "r²SCAN can give a metal moments that are too large, or that the real one lacks, and can choose the wrong order."], "caution": "Some of these results are doubtful; see the notes after them.", "structure": {"cell": {"a": 5.921}, "sites": [["Fe", "8c", 0.25, 0.25, 0.25], ["Mo", "4a", 0, 0, 0], ["Al", "4b", 0.5, 0.5, 0.5]], "relaxed_in": "r²SCAN", "starting_structure": "a calculated one from the Materials Project"}, "values": {"resistivity_300K_microohm_cm": null}, "ground_state": {"method": "r²SCAN", "program": "dft", "energy_above_hull_meV_per_atom": 99, "magnetic_order": "antiferromagnetic"}, "notes_on_the_results": {"notes": ["No value is given. PBEsol loses or turns 55% of its moments, so the response would be of another state than the ground state's. Either state may be the real one.", "The run's numbers follow all the same. They may be far off.", "The DFT code relaxed the crystal again in PBEsol, starting from the ground state's magnetic order, where its volume is 6.0% smaller. The moments within its atoms' spheres are 55% below the ground state's. Linear response gave its harmonic phonons and their coupling to each spin's electrons, on a mesh that stands for a supercell 11 Å wide.", "With the spins held as they came out, the Boltzmann equation gives a perfect crystal 33.5 μΩ cm from phonons at 300 K, as the inverse of its mean conductivity. It is 27.2 in the plane of a and b, and 62.1 along c. The mean free path, weighted by the current, is 4.14 nm.", "Carriers, in PBEsol: those of each spin have a plasma energy of 2.64 eV and 0.27 states per eV per atom, with λ = 0.36 and λ_tr = 0.42. λ_tr counts each collision by how much it turns the current.", "The two spins conduct alike along every direction, so the current isn't polarised.", "By Drude's formula, the resistivity is scaled from the plasma energies on the Fermi surface's mesh to the converged ones. On half as many points along each axis of that mesh, it differs by up to 2%. For any spin that carries much of the current, the full mesh's density of states is within 3% of the converged one. The phonons' own mesh wasn't refined. At q = (0.5, 0.5, 0), q = (0.5, 0.5, 0.51), q = (0.99, 0, 0) and q = (0.99, 0, 0.51) in the reciprocal axes of the cell that is given, where a distortion would double the magnetic cell, the phonons are merely interpolated, so an instability there could be missed.", "The remaining notes are on the crystal's structure and ground state.", "In its magnetic order, a distortion strains the crystal by up to 1.0%, which is averaged out in the structure that is given."]}, "run_times": {"this_property": ["PBEsol single point (8 atoms, 96 k-points, spin-polarised): 3 s on 4 vCPUs (Intel Xeon 6975P-C).", "PBEsol single point (8 atoms, 864 k-points, spin-polarised): 5 s on 16 vCPUs (AMD EPYC).", "PBEsol relaxation (8 atoms, 392 k-points, spin-polarised, 6 steps): 4 s on one H100 GPU.", "PBEsol DFPT electron–phonon coupling with its ground state and Boltzmann resistivity (8 atoms, 486 k-points, 18-point q-mesh, 9,216-point fine k- and q-mesh, spin-polarised): 18 min on 60 vCPUs (AMD EPYC).", "Together these used 18 vCPU-hours and 4 s of an H100."]}}